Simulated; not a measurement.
{"formula": "Pt6AgAuB2", "space_group": "P6/mmm", "property": "electric field gradients and quadrupole couplings", "method": {"name": "r²SCAN", "program": "dft", "known_error": "These runs use's own PAW data, which differ from the ground state's."}, "notes": ["The gradients are for atoms at rest. Vzz is the tensor's principal value of largest size. A coupling is the size of eQVzz/h, for the isotope's tabulated quadrupole moment Q (Stone, IAEA, INDC(NDS)-0833, 2021).", "Spin–orbit coupling is left out, which can move the gradients at and beside Pt and Au. In our tests it moved some heavy elements' by next to nothing, and Bi's in Bi₂Se₃ by over half.", "We haven't compared a gradient at Pt with measurement, so the known error doesn't cover it."], "caution": "Some of these results are doubtful; see the notes after them.", "values": {"sites": {"Pt": {"Vzz_1e21_V_per_m2": -7.29, "asymmetry": 0.47}, "Ag": {"Vzz_1e21_V_per_m2": -2.7, "asymmetry": 0.0}, "Au": {"Vzz_1e21_V_per_m2": 5.72, "asymmetry": 0.0, "Vzz_axis": "along c (towards a neighbouring Ag)", "isotope": "197Au", "quadrupole_coupling_size_MHz": 75.7, "highest_NQR_line_MHz": 37.9}, "B": {"Vzz_1e21_V_per_m2": -0.3, "asymmetry": 0.0, "isotope": "11B", "quadrupole_coupling_size_MHz": 0.297, "highest_NQR_line_MHz": 0.149}}}, "structure": {"cell": {"a": 5.542, "c": 5.512}, "sites": [["Pt", "6i", 0.5, 0, 0.2576], ["Ag", "1a", 0, 0, 0], ["Au", "1b", 0, 0, 0.5], ["B", "2c", "1/3", "2/3", 0]], "relaxed_in": "r²SCAN", "starting_structure": "a calculated one, made by putting other elements into a structure from the Materials Project or the Crystallography Open Database and relaxing it with the learned potential PET-OMat"}, "ground_state": {"method": "r²SCAN", "program": "dft", "energy_above_hull_meV_per_atom": 24, "magnetic_order": "none"}, "notes_on_the_results": {"notes": ["By Löwdin's projections in the DFT code, Au's d orbitals hold 9.80 electrons, and dxy + dx²−y² − (dxz + dyz)/2 − dz² is 0.00, with z along the axis of Vzz. These counts move charge from anions to cations, so they compare only between sites with like neighbours, and to about 0.03 electron. A positive imbalance makes Vzz more positive, but uneven p orbitals, which aren't counted, often outweigh it.", "The gradient at Pt is what is left of large parts that cancel.", "The gradient at Au is less sure than the known error says. Those of linear gold(I) were 11 to 38% too small, and those of square-planar gold(III) up to 1.9 mm/s off, most of all where the measured one is near zero.", "At Pt, Ag and B, a coarser mesh of k-points may change the gradient by up to a quarter, or by 0.04 × 10²¹ V/m² where it is small."]}, "run_times": {"this_property": ["r²SCAN single point with electric field gradients (10 atoms, 15×15×15 k-mesh): 2.2 min on 4 vCPUs (Intel Xeon).", "r²SCAN single point with electric field gradients on a coarser k-mesh as a check (10 atoms, 12×12×12 k-mesh): 23 s on 4 vCPUs (Intel Xeon).", "r²SCAN single point (10 atoms, 9×9×9 k-mesh): 23 s on 4 vCPUs (AMD EPYC).", "Together these used 12 vCPU-minutes."]}}